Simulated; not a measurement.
{"fragment": "Al(CH3)3", "formula": "AlC3H9", "covered_by": "CO*, 8 in the cell, or 8.5 a nm²", "face": "NiAl(110)", "about": "Part of a network of reactions for the thermal atomic layer deposition of NiAl on itself. The slab was cut from the crystal at rev-vdW-DF2's lattice (a = 2.881 Å), and is 6.2 Å thick, with its lowest 50% of atoms held and Al and Ni outermost. In rev-vdW-DF2 it had the lowest surface energy of 8 endings of 5 low-index faces that aren't polar, each in its smallest cell, at chemical potentials midway between those of the film's equilibria with its two neighbouring solids. In rev-vdW-DF2's tests of this slab with Cl, CO and an adatom, a finer k-mesh than the energies' moved an energy of adsorption by up to 0.02 eV (1.2%), a wider cell (where the site was the same) by 0.01 eV (1.1%), and more held layers by 0.04 eV (2.9%), where the percentages are of those energies' mean size.", "method": "Plane-wave PAW DFT in our DFT code. rev-vdW-DF2 made the structures and vibrations, from starts that learned potentials proposed, and r²SCAN+rVV10, optB88-vdW and RPBE are single points on those structures. optB88-vdW is close kin to rev-vdW-DF2, so their agreement shows little. RPBE has no dispersion, so it binds large fragments too weakly, to the slab and to each other. A star marks what is adsorbed. Energies are electronic, with no zero-point energy unless they say so. PET-MAD ran with D3 dispersion. The slab is Al32Ni32, with its lowest 32 atoms held, in a cell of 0.94 nm² by 25 Å, with a dipole correction. Its k-mesh is 2×2 shifted for structures and 3×3 for energies, which are extrapolated from a Gaussian smearing of 0.2 eV. Each energy had a search for lower electronic states. rev-vdW-DF2's also tested for a magnet, and the other methods have spin only where it found one. In a bond or a structure the slab's atoms are marked (s) and the layer's (l), and z is from the slab's highest atom under the layer alone. Atoms count as bonded within 1.22 times the sum of their covalent radii plus 0.1 Å, and hollows of different stacking aren't told apart. Wavenumbers are with the slab held still, so by the reduced mass the stretch of a bond to one of its atoms is too low, by up to about half where that atom is much the lighter. The layer is held still too, so the stretch of a heavy atom's bond to one of its light atoms can be several times too low. The layer's copies are spectators, and whatever the equation names is added to them. Every structure has that same count, which stay whole on the slab but are arranged anew, and its energy is taken against the layer alone, as its own search arranged it, which needn't be the lowest way. What is added can squeeze the spectators into the rest of a small cell, which can cost more than on a wide face at this coverage. Only a metal atom that is added, bare or in a complex, may bond to spectators, and not if one of its ligands is their like. Any other bond to one counts as another species, and so as another step. Whether such a layer would form, or last at a process's temperature, isn't tested here.", "the_layer_alone_in_rev-vdW-DF2": {"copies_by_their_bonds": {"C to 1 Ni": 8}}, "known_errors": ["Against 9 binding energies of H, O and small molecules on Ru, Rh and Ir, derived from measurements, the mean absolute error was 0.33 eV (29% of the mean size) in rev-vdW-DF2, 0.49 (43%) in r²SCAN+rVV10, 0.33 (29%) in optB88-vdW and 0.29 (25%) in RPBE. In rev-vdW-DF2, all of them were too strong. RPBE's error is mostly that of NH₃ and two alkanes, which it binds too weakly or not at all. In rev-vdW-DF2, 7 differences between them of over 0.2 eV (0.61 on average) were 25% off, and 100% had the right sign. So rev-vdW-DF2 missed our pass mark (0.2 eV and 25%, with differences under 50% off and 85% right in sign). Trends between faces are barely tested. No measured case had a halogen, a precursor or a large ligand, or was on Mo or a compound.", "In all 26 whole reactions that were checked against tabulated enthalpies (of metal halides, carbonyls and RuO₄), all four methods put the way from the gaseous precursor to the film too far uphill, by a mean 1.6 to 1.9 eV a molecule (47% to 57% of the mean size). Their spread doesn't show this error, and how it's shared among the steps is unknown.", "That check is of clean faces. Among spectators only two values were checked, water's binding among O on Ru and CO's barrier to burning among O on Rh (with 0.44 of a layer, against the measured 0.5), and the mean absolute error was 0.18 eV (20% of the mean size) in rev-vdW-DF2, 0.33 (37%) in r²SCAN+rVV10, 0.18 (21%) in optB88-vdW and 0.27 (30%) in RPBE. These are too few for a pass.", "A lower arrangement may exist. A fragment that is no step's reactant has seldom had such a start.", "Of 161 random states and tops on covered faces, a search twice as long from another seed found one lower by over 0.1 eV for 29 (18%), by 1.12 eV at most, and only a higher one for 25. It found one for 1 of the 2 that had none.", "In 14 random cases with no spin in the narrower cells, VASP's r²SCAN+rVV10 gave the saddles' heights over their two ends within 0.008 eV of this program's on average (1.0% of their mean size), and 0.04 eV at worst."], "search": "The learned potential PET-MAD relaxed 56 starts, and then 48 changes to the lowest. The starts brought the free molecule down onto the layer or into a hole in it, or took its poses from the clean face, so a lower form may lie behind a barrier. Some were set aside, as it broke up (5 starts); one of the slab's atoms left its site (1 start); two spectators came within bonding distance (1 start). Another learned potential relaxed the lowest again. DFT relaxed 5 of the proposed structures.", "reaction": "Al(CH3)3(g) → Al(CH3)3*", "its_energy_eV": {"covered": {"rev-vdW-DF2": -0.39, "r²SCAN+rVV10": -0.43, "optB88-vdW": -0.55, "RPBE": 0.18, "range": "0.73 eV, 188% of their mean size (0.16 eV without RPBE)", "signs": "differ, but only by RPBE's"}, "clean": {"rev-vdW-DF2": -0.91, "r²SCAN+rVV10": -1.08, "optB88-vdW": -0.93, "RPBE": 0.05}}, "rise_from_the_clean_face_eV": {"rev-vdW-DF2": 0.52, "r²SCAN+rVV10": 0.66, "optB88-vdW": 0.38, "RPBE": 0.13, "range": "0.53 eV, 125% of their mean size (0.28 eV without RPBE)", "signs": "agree"}, "entrance": {"about": "A rough estimate of what it costs to get through the layer. PET-MAD pressed the molecule through the layer onto the slab and lifted it off in several ways, and DFT relaxed only the highest point of the lowest one or two, with the height of its centre held and springs that keep its bonds from stretching far, which can raise it. A point whose layer then moved by over 0.8 Å is passed over, so the easiest way in may be lower. It lay 2.3 Å from the slab. That is no saddle, it includes any rearranging of the layer, and the factor has no entropy.", "above_the_free_molecule_eV": {"rev-vdW-DF2": 1.17, "r²SCAN+rVV10": 1.02, "optB88-vdW": 1.03, "RPBE": 3.31, "range": "2.29 eV, 140% of their mean size (0.15 eV without RPBE)", "signs": "agree"}, "°C": [200, 300, 400], "log10_Boltzmann_factor": {"rev-vdW-DF2": [-12.4, -10.3, -8.7], "r²SCAN+rVV10": [-10.9, -9.0, -7.6], "optB88-vdW": [-11.0, -9.1, -7.7], "RPBE": [-35.3, -29.1, -24.8], "range": [24.4, 20.1, 17.2], "range_without_RPBE": [1.5, 1.3, 1.1]}}, "in_rev-vdW-DF2": {"bonded": "it lies clear of the slab; Al to a spectator's O", "bonded_on_the_clean_face": "Al to 2 Al and 2 Ni; C to 1 Al", "bonds_to_the_slab_Å": "none, and the nearest contact is 4.75 Å", "own_bonds_Å": {"Al1–C2": 1.97, "Al1–C6": 1.98, "Al1–C10": 1.97}, "bader_charge_e": 0.07, "bader_charges_e": {"Al1": 2.29, "C2": -0.71, "C6": -0.7, "C10": -0.71}, "work_function_eV": {"the_layer_alone": 5.56, "with_it": 5.79}, "wavenumbers_cm-1": "21 31 46 57 80 87 98 110 115 171 178 185 505 556 566 574 621 632 688 725 728 1171 1178 1179 1400 1401 1403 1408 1411 1415 2921 2922 2924 2982 2983 2985 2994 3011 3011", "to_the_nearest_spectators_Å": ["Al1–O(l) 2.35", "H3–O(l) 3.01", "H11–O(l) 3.04"], "structure_Å": "Al1 0.00 0.00 5.21; C2 0.17 1.95 5.44; H3 -0.50 2.50 4.75; H4 -0.15 2.25 6.45; H5 1.19 2.33 5.30; C6 1.61 -1.14 5.09; H7 2.44 -0.64 4.57; H8 1.40 -2.10 4.57; H9 1.98 -1.41 6.09; C10 -1.78 -0.80 5.46; H11 -2.54 -0.33 4.81; H12 -1.81 -1.88 5.28; H13 -2.13 -0.63 6.49; O(l) -0.12 0.07 2.86; O(l) -1.56 4.64 2.91; O(l) -4.91 -0.11 2.92"}, "notes": ["Al(CH3)3* is bound differently on the clean face (Al to 2 Al and 2 Ni; C to 1 Al), so the two faces' values are of unlike states."], "doubts": ["Some of these results are doubtful; see the notes after them."], "notes_on_the_results": {"doubts": ["On PET-MAD 6 of 56 starts of Al(CH3)3* broke up, so it may split where it reaches the slab, as most of those starts put it in a ready hole in the layer. Its state is only the lowest that stayed whole."]}, "run_times": ["a search for a fragment's layers with the learned potential PET-MAD (104 atoms): 2,151 s on 16 vCPUs (AMD EPYC).", "anneals by molecular dynamics, and relaxations with a learned potential, and not DFT (80 atoms): 96 s on one shared H100.", "relaxations with a learned potential, and not DFT, 2 runs (80 to 93 atoms): 1 to 2 s each on one shared H100.", "rev-vdW-DF2 relaxation of a slab in our DFT code, 9 runs (80 to 93 atoms): 92 to 441 s each on 16 vCPUs (AMD EPYC, Intel Xeon).", "rev-vdW-DF2 single point on a slab in our DFT code, with a search for lower electronic states, 5 runs (80 to 93 atoms): 23 to 725 s each on 16 vCPUs (AMD EPYC, Intel Xeon).", "a search for a fragment's poses with the learned potential PET-MAD (77 atoms): 284 s on 16 vCPUs (AMD EPYC).", "a search for a fragment's poses among spectators with the learned potential PET-MAD (93 atoms): 964 s on 16 vCPUs (AMD EPYC).", "r²SCAN+rVV10 single point on a slab in our DFT code, with a search for lower electronic states, 3 runs (80 to 93 atoms): 148 to 271 s each on 16 vCPUs (AMD EPYC, Intel Xeon).", "optB88-vdW single point on a slab in our DFT code, with a search for lower electronic states, 3 runs (80 to 93 atoms): 31 to 36 s each on 16 vCPUs (AMD EPYC).", "RPBE single point on a slab in our DFT code, with a search for lower electronic states, 3 runs (80 to 93 atoms): 49 to 96 s each on 16 vCPUs (Intel Xeon).", "rev-vdW-DF2 force constants of an adsorbate by finite differences in our DFT code, 3 runs (93 atoms): 251 to 371 s each on 16 vCPUs (AMD EPYC).", "rev-vdW-DF2 relaxation with a molecule's height held in our DFT code, with the learned potential PET-MAD choosing the steps, 2 runs (93 atoms): 67 to 199 s each on 16 vCPUs (Intel Xeon)."]}